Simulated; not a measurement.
{"formula": "MgMnAs2O7", "space_group": "P2_1/c", "property": "relaxed structure and formation energy", "method": {"name": "r²SCAN+U (U = 1.7 eV on Mn)", "program": "dft", "known_error": "On oxides and halides with a U in our tests, it missed measured formation enthalpies by 0.03 eV per atom and volumes by 1% on average. Its competing phases and elements may have used any of our builds. Put on one zero, their energies agreed within 0.13 meV per atom in nine of ten, but about one magnetic run in fifty ended in another state."}, "notes": ["A learned potential took the relaxation's first steps, and DFT finished it. No distortion of lower symmetry was looked for, except any that an order of spins or orbitals brings, so the crystal may be unstable against one.", "The hull is built from a list of measured and predicted phases of these elements, in the same method. Most of those were relaxed by a learned potential and then loosely by DFT, which in a few left the potential's cell as it was.", "The energies of the metals with a U, and of O₂, F₂ and Cl₂, each have a shift that is fitted to measured formation enthalpies.", "A label such as As1 counts that element's sites, in the structure's order.", "The formation energy is relative to hcp Mg, Mn's fitted energy, black As (not its usual form) and O₂'s fitted energy.", "In our tests on oxides of divalent Mn or Ni, the gap in r²SCAN with a U was mostly too narrow, by up to 1.8 eV.", "r²SCAN+U can choose the wrong magnetic order, or give one to a crystal that really has none."], "structure": {"cell": {"a": 7.269, "b": 8.67, "c": 9.561, "beta": 116.77}, "sites": [["Mg", "4e", 0.2413, 0.0632, 0.122], ["Mn", "4e", 0.2587, 0.0556, 0.6253], ["As", "4e", 0.0225, 0.7387, 0.7151], ["As", "4e", 0.4793, 0.7449, 0.0393], ["O", "4e", 0.0048, 0.5814, 0.6087], ["O", "4e", 0.0354, 0.5985, 0.126], ["O", "4e", 0.1462, 0.2472, 0.71], ["O", "4e", 0.2486, 0.6964, 0.8807], ["O", "4e", 0.3561, 0.2461, 0.0393], ["O", "4e", 0.4571, 0.5921, 0.6226], ["O", "4e", 0.4933, 0.0876, 0.3507]], "relaxed_in": "r²SCAN+U (U = 1.7 eV on Mn)", "before_relaxation": {"source": "a calculated one from the Alexandria database", "space_group": "P2_1/c", "cell": {"a": 7.359, "b": 8.825, "c": 9.708, "beta": 116.94}, "sites": [["Mg", "4e", 0.2416, 0.0634, 0.1222], ["Mn", "4e", 0.2588, 0.0564, 0.6255], ["As", "4e", 0.0225, 0.7389, 0.7143], ["As", "4e", 0.4802, 0.7451, 0.0407], ["O", "4e", 0.0055, 0.5815, 0.6072], ["O", "4e", 0.0362, 0.5974, 0.1261], ["O", "4e", 0.1488, 0.2472, 0.7114], ["O", "4e", 0.2476, 0.6924, 0.8822], ["O", "4e", 0.3552, 0.2466, 0.0394], ["O", "4e", 0.4582, 0.5907, 0.6232], ["O", "4e", 0.4941, 0.0876, 0.349]]}}, "values": {"formation_energy_eV_per_atom": -1.951, "energy_above_hull_meV_per_atom": 0, "band_gap_eV": 2.58, "gap_is_direct": false, "least_direct_gap_eV": 2.6, "density_g_per_cm3": 4.21, "volume_Å3_per_atom": 12.23, "magnetic_order": "antiferromagnetic", "kind_of_order_is_decided_in_this_method": true, "net_moment_μB_per_formula_unit": 0.0, "dimensions_of_bonding": 3, "is_polar": false, "nearest_neighbours_Å": {"As–O": 1.67, "Mg–O": 2.07, "Mn–O": 2.1}, "neighbours": {"Mg": "6 O at 2.07 to 2.14 Å", "Mn": "6 O at 2.10 to 2.42 Å", "As1 and As2": "4 O at 1.67 to 1.73 Å [AsO₄ tetrahedron, angles 98 to 115°]", "O1": "1 As at 1.67 Å and 2 Mg at 2.08 and 2.13 Å", "O2": "1 As at 1.67 Å and 2 Mn at 2.10 and 2.42 Å", "O3, O5 and O6": "1 As at 1.67 to 1.68 Å, 1 Mg at 2.07 to 2.10 Å and 1 Mn at 2.16 to 2.39 Å", "O4": "2 As at 1.73 Å (154° apart)", "O7": "1 As at 1.68 Å, 1 Mn at 2.11 Å and 1 Mg at 2.14 Å"}, "shortest_distances_of_other_pairs_Å": {"Mg–Mn": 3.31, "Mg–Mg": 3.4, "Mn–Mn": 3.56}, "lowest_mixture_of_other_formulas": [{"formula": "Mg2As2O7", "space_group": "C2/m", "share_of_atoms": 0.5, "formation_energy_eV_per_atom": -2.141, "structure_is_from": "the Materials Project"}, {"formula": "Mn2As2O7", "space_group": "C2/m", "share_of_atoms": 0.5, "formation_energy_eV_per_atom": -1.753, "structure_is_from": "the Materials Project"}], "energy_above_that_mixture_meV_per_atom": -4}, "notes_on_the_results": {"notes": ["Through its 6 O, Mg shares edges with 1 Mg and 2 Mn, and corners with 6 As. Through its 6 O, Mn shares edges with 2 Mg and 1 Mn, and corners with 6 As. Through its 4 O, each As shares corners with 3 Mg, 3 Mn and 1 As (As–O–As 154°).", "Occupations of the d shells' natural orbitals, out of 1 for each spin, with U = 1.7 eV on Mn: Mn, majority 1.00 × 2, 0.99 × 3 and minority 0.09, 0.06, 0.03 × 2, 0.02.", "The band gap is indirect, from the zone-boundary point k = (0.5, 0, 0) to Γ. The least direct gap lies at Γ. Here k is in the reciprocal axes of the conventional cell."]}, "run_times": {"relaxation_and_ground_state": ["The learned potential PET-OMat, first guess at the structure, which DFT may not use (44 atoms): 12 s on 4 vCPUs (AMD EPYC).", "r²SCAN+U single point, 19 runs (spin-polarised): from 11 s (44 atoms, 24 k-points, light settings) to 85 s (44 atoms, 72 k-points) on 16 vCPUs, summing to 8.8 min.", "r²SCAN+U relaxation (44 atoms, 24 k-points, spin-polarised, 6 steps): 36 s on 16 vCPUs (AMD EPYC).", "r²SCAN+U single point with band energies, 2 runs (44 atoms, 72 k-points, spin-polarised): 57 s (bands at 59 k-points) and 77 s (bands at 106 k-points) on 16 vCPUs (AMD EPYC).", "Together these used 3.1 vCPU-hours."]}}